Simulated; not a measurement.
{"film": "amorphous In–Sn–Zn oxide (In:Sn:Zn = 4:1:1)", "defect": "one H in an oxygen vacancy", "series": "Single H atoms in oxygen vacancies in amorphous In–Sn–Zn oxide (In:Sn:Zn = 4:1:1), from site to site", "method": "Plane-wave PAW DFT in our DFT code, at the one k-point (¼, ¼, ¼) and at the film's own fixed lattice. r²SCAN found the structures, with the middle of a smooth cutoff at 330 eV in the searches and then at 540 eV. HSE06, DD-PBE0 and HISS are single points at those structures, at 510 eV. DD-PBE0 has 1/ε∞ = 0.248 of exact exchange, by the film's calculated ε∞, and HISS is a double range-separated hybrid. An even number of electrons was relaxed without spin, and then tested for a lower magnetic state in r²SCAN, but in the hybrids only at saddles with a narrow gap. \"HSE06, relaxed\" is no single point, but has each structure converged again in HSE06. At each charge DFT relaxed starting structures about the site, and for a full shell that stayed there a learned potential proposed more. The lowest form at the site was taken, which needn't be the lowest in the cell. Where hops were searched, it then settled, step by step, into any lower minimum that it reaches with its electrons kept, either over less than 0.2 eV or, if that minimum is no hop away, by a way no higher than its lowest hop. Values are for the settled form unless they say otherwise. Only forms with the H on metal were searched, and a hydroxyl beside trapped electrons may lie lower, as one did by 1.1 eV in r²SCAN in a cell of amorphous SnO₂. Further electrons count as the defect's if a metal within 4.2 Å of the H has a good share of them, so their trap may be a new bond beside it. Some starts at −1 moved metals, an O or the H by 1 to 3 Å to make room for one, and how fast such a form arises is unknown. The learned potential followed up only the first round of those starts, and only where that gave a new or lower form. A formation energy has the Fermi level at the conduction edge, counts O from ½O₂ and H from ½H₂ at rest, and has Kumagai and Oba's correction for a charge's images. A level (q/q′) is the Fermi level at which those charges tie. Levels are counted from the same method's conduction edge in the perfect cell, with its atoms at rest, so a negative one is in the gap and a positive one in the band. That edge is at Γ, from a 2×2×2 mesh. Electrons that spread over more than a quarter of the atoms are the band's, and give no value. Atoms' shares and charges, lengths and harmonic wavenumbers are r²SCAN's. A free energy adds the ideal gas and three modes for each atom that comes or goes, and no other change in the film's vibrations or edges. To see whether the glass itself had relaxed, each full shell's form was undone, with any missing O put back in the best of up to 25 holes. A form one hop away wasn't, and may include such a gain. It's the end of one of the lowest few hops, and others may end lower. A metal counts as bonded to O and to H within 2.65 and 2.45 Å for In, 2.6 and 2.35 Å for Sn and 2.5 and 2.25 Å for Zn. A bond to O is broken or made if it passes that by 0.15 Å on both sides. Coordinates are in Å from the O, the vacant site, the H or the middle of two H.", "film's_making": "The film is modelled by 6 cubic and periodic cells of 150 atoms, with no surface and no hydrogen of their own. They're fully oxidised (In at +3, Sn at +4, Zn at +2), so no cation dopes them, and they have no carriers. A learned potential cooled each from a melt, at 30 K/ps from 1,900 to 700 K, at no pressure. Its cations began mixed at random, and cells so small can't show whether they would separate. r²SCAN relaxed the cells to zero pressure, though a cube keeps a shear stress, mostly of 1 to 2 GPa, and aged them: it put a vacancy (neutral, and +2) or a proton at each O, or a hydride beside each metal atom, relaxed, undid that and relaxed again, and kept forms that were over 0.04 eV lower with no O–O or metal–metal bond. A wider search can still find lower ones. A sputtered or ALD film isn't made so, and its structure may differ.", "known_errors": "A random sample of defects was repeated, across some tens of amorphous oxides of In or Sn with various other cations. At the same structures, 34 r²SCAN levels differed in VASP by 0.03 eV, and 70 formation energies by 0.05 (root mean squares; 2 and 4% of the gap). From each method's conduction edge, 136 levels lay on average 0.53 eV higher in r²SCAN than in the RPA with G₀W₀'s edge, and 0.38 higher in HSE06 (20 and 14% of G₀W₀'s gap). DD-PBE0's and HISS's differed from the RPA's by 2 and 4% of it (root mean squares), though their gaps are 19 and 23% wider. None of those was a one-electron level, or that of a hydroxyl's own search. The following tests are of the same methods in amorphous In–Ga–Zn oxides, and not in this film. At 34 sites r²SCAN's search was repeated with twice the effort and another seed. Of their 60 forms, 49 kept their energy within 0.05 eV. Seven came out lower, by up to 0.4 eV (about 30% of r²SCAN's gap), and four higher, by up to 0.75. Forms in five compositions were relaxed again in cells eight times as large, in r²SCAN at the lower cutoff and with no new search. Some bare vacancies then gave their electrons to the band, and fell by 0.4 to 1.5 eV (30% of r²SCAN's gap or more), so the small cell can hold forms that a film wouldn't. They were all three neutral ones whose filled level lay within 0.3 eV of the conduction edge, three of 13 from there to 0.7, and seven of nine at +1 within 0.6, but none of 13 deeper forms. With electrons kept at the defect, 39 levels moved by 0.05 eV (root mean square; 4% of that gap), and 81 formation energies by 0.06, but 20 others, in which more than five atoms move over 0.5 Å, by 0.18 (15%). Those tests were made before starts that rearrange the film were added at −1. With about twice the starts, that form's energy then stayed within 0.05 eV at 11 of 16 sites, fell at two, by up to 0.7 eV (about half of r²SCAN's gap), and rose at three, by up to 0.5. In cells eight times as large, 20 forms with two electrons trapped beside one H were relaxed again too. Five of the nine whose filled level lay over r²SCAN's conduction edge or within 0.3 eV of it gave them to the band, but none of 11 deeper ones. With their electrons kept, their levels moved by 0.05 eV (root mean square; 3% of r²SCAN's gap).", "lab_check": "Nothing that this method gives for defects in this film has been checked against measurements. Against six measured amorphous oxides with Sn or Mg, HSE06's gaps were on average 31% too narrow, and HISS's and DD-PBE0's 12 and 15% off (root mean squares). What follows is of the same method in oxides of In, Ga and Zn alone. We found no measured thermodynamic level or formation energy of this defect in an amorphous film, so those and their trends with composition are unchecked. In crystalline ZnO, r²SCAN makes H on an O site a shallow donor, as is observed. Five of hydrogen's harmonic wavenumbers in crystalline ZnO and In₂O₃ were 5.3% from measured ones in r²SCAN (root mean square, with the stretches' anharmonicity taken out), which just misses our bar of 5%. This defect's two were 8% low and 5% high. HSE06's gap of amorphous InGaZnO₄ is 21% under measured ones, and DD-PBE0's and HISS's are 8 to 9% over.", "cell": {"atoms": "In40 Sn10 Zn10 O90", "side_Å": 12.44, "film's_density_g/cm³": 6.72}, "site": "cell 4, site 105 (In2Zn2), an O that was chosen at random, apart from its cell's others", "that_O_in_the_perfect_film": {"its_metals_(and_how_many_O_each_has)": "Zn at 1.90 Å (4 O), Zn at 1.95 Å (4 O), In at 2.07 Å (6 O), In at 2.35 Å (6 O)", "Bader_charge_e": -1.28, "electron's_potential_energy_over_the_mean_at_O_eV": 0.01, "atoms_within_3.5_Å_xyz": "O 0.00 0.00 0.00; Zn -0.21 -0.40 1.84; Zn 1.46 1.25 -0.32; In -1.93 0.44 -0.61; In 0.71 -1.61 -1.56; O 1.97 0.07 -1.87; O -0.80 0.60 -2.54; O -0.27 -2.39 1.54; O -1.48 -1.90 -1.55; O 1.68 -0.27 2.40; O -3.04 -0.74 0.65; O 0.90 3.09 -0.30; O -2.26 2.25 0.61; O 2.32 -2.31 -0.32; In -2.14 -2.64 0.61; O 3.31 0.96 0.25; O -1.42 0.33 3.14"}, "cell's_gap_eV": {"r²SCAN": 0.9, "HSE06": 1.91, "DD-PBE0": 2.58, "HISS": 2.82, "HSE06, relaxed": 1.98}, "calculated_static_permittivity_in_the_correction": 15.4, "charges": [{"charge": "+1", "starting_structures": "28", "hydrogen_is": "H on metal", "hydrogen": [{"nearest_O_Å": 2.618, "its_metals": "Zn at 1.73 Å (3 O), Zn at 1.86 Å (4 O), In at 1.88 Å (4 O)", "Bader_charge_e": -0.44}], "from_the_chosen_site_Å": 0.81, "film's_change": {"furthest_move": "O by 1.10 Å", "move_over_0.5_Å": "5 O and 2 In", "bonds_broken": "3 In–O", "bonds_made": "3 In–O"}, "atoms_within_3.5_Å_xyz": "H 0.00 0.00 0.00; Zn 0.02 -1.05 1.38; Zn 1.76 0.53 -0.26; In -1.73 -0.18 -0.72; O 1.69 -0.29 1.98; O -2.08 1.60 0.47; O 1.18 2.34 -0.53; O -0.66 -0.22 -2.61; O 0.16 -2.68 0.35; O 1.96 -0.74 -1.80; O -1.08 -0.42 2.88; In -0.80 3.02 -0.49; O -2.76 -1.51 0.43; In 0.92 -2.58 -1.77", "H's_wavenumbers_cm⁻¹": [1440, 1189, 654], "formation_energy_eV": {"r²SCAN": 1.81, "HSE06": 1.72, "DD-PBE0": 2.02, "HISS": 2.27}, "of_which_the_images'_correction_in_r²SCAN_eV": 0.06, "to_add_for_a_free_energy_eV": {"note": "Those two gases can't be in equilibrium together. In H₂, water sets a far lower potential for O, which wasn't calculated."}}, {"charge": "0", "starting_structures": "8, of which 6 gave electrons to the conduction band", "hydrogen_is": "H on metal", "hydrogen": [{"nearest_O_Å": 2.568, "its_metals": "Zn at 1.78 Å (4 O), In at 1.84 Å (4 O), Zn at 2.19 Å (4 O)", "Bader_charge_e": -0.46}], "trapped_electrons": {"of_the_highest_filled_level": "In with 4 O has 23% (and gains 0.37 e), In with 5 O has 8% (and gains 0.15 e)", "closest_of_those_metals": "In–In at 3.19 Å, against 3.19 in the perfect film"}, "from_the_chosen_site_Å": 0.67, "film's_change": {"furthest_move": "O by 3.60 Å", "move_over_0.5_Å": "2 O", "bonds_broken": "3 In–O, 1 Sn–O and 1 Zn–O", "bonds_made": "5 In–O and 2 Zn–O"}, "trapped_electrons'_Kohn–Sham_level_eV": {"r²SCAN": 0.08, "HSE06": -0.32, "DD-PBE0": -0.95, "HISS": -0.82, "HSE06, relaxed": -0.43}, "formation_energy_eV": {"r²SCAN": 5.81, "HSE06": 5.8, "DD-PBE0": 5.82, "HISS": 6.43, "HSE06, relaxed": 5.77}}, {"charge": "−1", "starting_structures": "121, of which 85 gave electrons to the conduction band, 4 went to another place or bonding and 1 trapped their charge elsewhere in the film", "hydrogen_is": "H on metal", "hydrogen": [{"nearest_O_Å": 2.618, "its_metals": "Zn at 1.72 Å (4 O), In at 1.88 Å (5 O), Zn at 2.13 Å (3 O)", "Bader_charge_e": -0.47}], "trapped_electrons": {"of_the_highest_filled_level": "In with 3 O has 15% (and gains 0.66 e), In with 4 O has 12% (and gains 0.43 e)", "closest_of_those_metals": "In–In at 2.94 Å, against 3.45 in the perfect film"}, "from_the_chosen_site_Å": 0.33, "film's_change": {"furthest_move": "O by 2.36 Å", "move_over_0.5_Å": "1 O, 1 In and 1 Zn", "bonds_broken": "5 In–O", "bonds_made": "7 In–O and 1 Zn–O"}, "atoms_within_3.5_Å_xyz": "H 0.00 0.00 0.00; Zn 0.28 -0.16 1.69; In -1.69 0.33 -0.74; Zn 1.76 1.16 -0.27; O 1.92 -0.06 -1.78; O 1.35 1.70 1.53; O -0.02 -2.39 1.37; O -0.62 0.45 -2.65; O -1.16 -2.06 -1.69; In 1.04 -1.95 -1.90; O -2.81 -0.83 0.52; O -2.03 2.16 0.40; O -1.21 0.23 2.88; O 2.11 -0.77 2.26; In -1.87 -2.72 0.41", "H's_wavenumbers_cm⁻¹": [1481, 1007, 641], "trapped_electrons'_Kohn–Sham_level_eV": {"r²SCAN": -0.38, "HSE06": -0.97, "DD-PBE0": -1.61, "HISS": -1.56, "HSE06, relaxed": -1.0}, "formation_energy_eV": {"r²SCAN": 5.19, "HSE06": 5.0, "DD-PBE0": 4.72, "HISS": 5.21, "HSE06, relaxed": 4.95}, "of_which_the_images'_correction_in_r²SCAN_eV": 0.06, "to_add_for_a_free_energy_eV": {"for its H, against 0.05 bar of H₂": {"100 °C": 0.31}, "note": "Those two gases can't be in equilibrium together. In H₂, water sets a far lower potential for O, which wasn't calculated."}}], "level_(+1/−1)_from_the_conduction_edge_eV": {"r²SCAN": 1.69, "HSE06": 1.64, "DD-PBE0": 1.35, "HISS": 1.47}, "stable_charge_at_the_conduction_edge,_before_any_hop": {"r²SCAN": "+1", "HSE06": "+1", "DD-PBE0": "+1", "HISS": "+1"}, "those_methods_agree_on_it": true, "formation_energy_of_this_site's_vacancy_with_no_H,_before_any_settling_elsewhere,_by_charge_eV": {"0": {"r²SCAN": 2.52, "HSE06": 2.38, "DD-PBE0": 2.42, "HISS": 2.91, "HSE06, relaxed": 2.35}}, "energy_of_filling_it_from_H₂,_for_each_H,_with_electrons_at_the_conduction_edge_eV": {"from charge 0 to +1": {"r²SCAN": -0.72, "HSE06": -0.66, "DD-PBE0": -0.4, "HISS": -0.64}}, "notes": ["At charge +1, relaxing in HSE06 led to another structure, with a move of 0.6 Å, so that has no value.", "At charge 0, in r²SCAN, HSE06 and relaxed HSE06, the highest filled level lies over the conduction edge or within 0.6 eV of it, so in a larger cell the band may take its electrons.", "At charge −1, a start in which the vacancy or its H went to another place or bonding lay 0.8 eV lower in the search."], "note_on_the_runs": "A run of rough relaxations has up to four, with the time of all and the steps of the longest.", "run_times": ["rough r²SCAN relaxations of a search, in our DFT code, 65 runs (150 atoms): 55 to 1,929 s each on 4 vCPUs (AMD EPYC, AMD EPYC 9755, Intel Xeon).", "relaxations with a learned potential, and not DFT, 2 runs (150 atoms): 5 to 7 s each on one shared H100.", "r²SCAN relaxation and single point, in our DFT code, 6 runs (150 atoms): 128 to 423 s each on 8 vCPUs (AMD EPYC, AMD EPYC 9755, Intel Xeon).", "single points in HSE06, DD-PBE0, HISS, with the search for lower states, in our DFT code, 5 runs (150 atoms): 37 to 88 s each on one H100.", "HSE06 relaxation and single point, in our DFT code, 5 runs (150 atoms): 21 to 47 s each on one H100.", "r²SCAN force constants by finite differences, in our DFT code, 3 runs (150 atoms): 139 to 250 s each on 8 vCPUs (AMD EPYC, AMD EPYC 9755).", "the molecule O₂ in each method, in our DFT code (2 atoms): 44 s on one H200.", "the molecule H₂ in each method, in our DFT code (2 atoms): 56 s on one H200.", "single points in r²SCAN, HSE06, DD-PBE0, HISS, with the search for lower states, in our DFT code (150 atoms): 99 s on one H100.", "single points in HSE06, with the search for lower states, in our DFT code (150 atoms): 33 s on one H100."]}